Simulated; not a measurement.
{"material": "amorphous HfAl₂O₅", "defect": "Fe in place of Al", "method": "These results are calculated by density functional theory, in the hybrid HSE06 unless a key names another functional. The film is modelled by 6 periodic cells, with no surface, which were chosen from 8 for a low energy and a wide gap. First the learned potential PET-MAD-S 1.6 quenched them from the melt at about 70 K/ps, with springs to keep hot anions from pairing. r²SCAN then aged each by keeping whichever of over 100 local disturbances lowered it, and r²SCAN+rVV10 relaxed it to zero stress. Plain r²SCAN then relaxed its atoms once more. Each site is a random Al atom of a cell. The film only relaxes about the defect, and isn't melted or annealed with it, so an impurity that was there during growth may be bonded otherwise. Our plane-wave PAW DFT code relaxed each charge at fixed volume and spin, first in r²SCAN (500 eV) from distorted starts and from the neighbouring charges' structures, and then in HSE06 (450 eV) from the best of those, at the k-point (¼, ¼, ¼), with Γ too for the band edges. Spin–orbit coupling and zero-point motion are left out. Charged cells have Kumagai and Oba's correction, and vertical levels that of Gake et al., both in our own code, with the film's dielectric constants from perturbation theory in r²SCAN, at Γ in one to three of its cells.", "known_error": "In our tests, mostly on vacancies, H and main-group guests in oxides and nitrides, a site's thermodynamic level in HSE06 moved by 0.05 eV in VASP at the same structures (root mean square), by 0.2 in a cell four times as large, and by 0.2 with 60% more starts, which moved a mean of six sites by 0.1. Most hardly moved, and a few by 1 eV or more. Those starts moved HSE06's vertical levels by 0.4 eV, and formation energies in both HSE06 and r²SCAN by 0.2, apart from two sites in Si₃N₄. Where we compared them, HSE06's gaps of such cells lay from about 1.5 eV under measured ones (SiO₂ and AlN) to about 1 over (Nb₂O₅), so whether a level near an edge is in a real film's gap isn't settled.", "check_against_measurements": "In HSE06, eleven vertical levels in amorphous oxides were 0.9 eV from measured absorption, photoemission and detrapping energies (root mean square), which misses our bar of 0.6, though an absorption also has the attraction that these leave out. The error in a change was 1.2 eV, against 2.1 for predicting none. HSE06's thermodynamic levels in two silicate glasses failed against redox potentials in melts: under 80% of pairs were in order, and changes were worse than predicting none. A melt compensates each charge and these cells don't, and the errors follow the defect's charge, by about 1 eV for each unit.", "definitions": "A level is the Fermi level at which two relaxed charges are equal in energy, whatever barrier lies between them. A vertical level keeps the atoms of its first charge, and has no attraction between electron and hole. Each method's edges are its own highest filled and lowest empty levels of the same cell with nothing added. They can be tail states, and they and the film's own traps can lie on the miscoordinated atoms that a fast quench leaves. U is the level at which a charge gains an electron less that at which it loses one. It is given only at sites where every carrier is on or beside the defect, and the spin on the Fe changes in both steps with no bond between anions made or broken, so its mean needn't be the difference of the mean levels. A carrier counts as spread if under about half of it lies in a sphere of 15 atoms' volume. So small a cell can't hold a shallow, hydrogen-like state. A state with no unpaired electron is spin-restricted. Each method has its own state of each charge, which is the lowest that it found, except that one with a spread carrier has to be 0.7 eV lower to count, and one with a carrier trapped elsewhere 0.5 eV. Charges that weren't tried can be lower, as the film itself can trap further carriers. A bond is any contact within 0.45 Å of the covalent radii's sum that no third atom bridges at over 80°. Formation energies have the Fermi level at the method's own valence edge, and exchange atoms with bcc Fe and fcc Al. They leave out what the glass itself gained, where undoing the defect shows a gain. If the Fe held all the change, its formal valence would be the charge plus 3. An atom's spin or share is that in its Voronoi cell.", "charges_tried": ["+1", "0", "−1", "−2"], "site": "3 of 6", "place_angstrom": [2.71, 5.88, 8.88], "bonds_of_the_Al_that_was_there_in_r2scan": "O at 1.80, O at 1.82, O at 1.86, O at 1.93, O at 2.02, O at 2.08 Å", "the_host_cells_atoms_by_number_of_bonds_in_r2scan": {"Al": {"4": 9, "5": 15, "6": 4}, "Hf": {"6": 4, "7": 8, "8": 2}, "O": {"2": 1, "3": 47, "4": 22}}, "structure_before_relaxing_made_from_the_r2scan_host": {"lattice_angstrom": [[10.481, 0.263, -0.038], [0.264, 10.59, -0.136], [-0.039, -0.135, 10.837]], "positions_angstrom": {"Al1": [2.54, 3.18, 4.39], "Al2": [7.61, 3.88, 3.61], "Al3": [4.09, 4.8, 6.17], "Al4": [2.14, 8.14, 10.09], "Al5": [4.67, 5.15, 3.28], "Al6": [9.76, 1.92, 10.57], "Al7": [1.59, 0.49, 8.94], "Al8": [3.72, 10.26, 3.5], "Al9": [9.7, 6.68, 6.04], "Al10": [6.31, 9.16, 2.06], "Al11": [3.95, 3.42, 10.56], "Al12": [9.69, 4.06, 1.84], "Al13": [10.24, 7.91, 8.89], "Al14": [7.59, 6.3, 1.47], "Al15": [4.96, 1.39, 8.42], "Al16": [0.6, 8.87, 3.81], "Al17": [2.54, 2.82, 7.79], "Al18": [7.03, 5.8, 5.54], "Al19": [3.35, 7.82, 2.44], "Al20": [9.65, 8.5, 0.91], "Al21": [8.26, 8.24, 3.76], "Al22": [1.1, 8.61, 6.72], "Al23": [0.82, 0.79, 4.53], "Al24": [1.73, 5.48, 1.15], "Al25": [1.81, 6.0, 4.28], "Al26": [3.59, 10.35, 6.35], "Al27": [10.05, 3.88, 5.13], "Hf28": [7.59, 8.49, 7.12], "Hf29": [4.67, 6.72, 10.85], "Hf30": [1.92, 1.95, 1.38], "Hf31": [9.55, 1.03, 7.12], "Hf32": [7.17, 3.52, 10.49], "Hf33": [4.58, 7.74, 7.24], "Hf34": [7.5, 0.05, 9.79], "Hf35": [8.48, 0.85, 2.29], "Hf36": [7.74, 6.49, 9.3], "Hf37": [5.11, 1.92, 2.23], "Hf38": [4.42, 10.18, 0.06], "Hf39": [10.28, 4.29, 8.42], "Hf40": [7.05, 3.12, 7.06], "Hf41": [6.4, 0.3, 5.38], "O42": [5.92, 7.19, 5.9], "O43": [7.96, 4.56, 1.71], "O44": [9.86, 8.2, 7.03], "O45": [2.31, 8.97, 3.36], "O46": [3.54, 5.99, 7.27], "O47": [9.78, 6.16, 9.02], "O48": [5.51, 3.45, 0.78], "O49": [1.46, 7.47, 8.39], "O50": [1.8, 4.37, 8.51], "O51": [10.19, 2.38, 1.48], "O52": [0.83, 7.2, 5.14], "O53": [5.82, 8.59, 0.39], "O54": [3.98, 3.45, 3.28], "O55": [5.61, 10.54, 9.31], "O56": [8.08, 6.46, 7.06], "O57": [5.83, 0.27, 1.38], "O58": [9.23, 0.88, 9.25], "O59": [10.29, 5.06, 6.48], "O60": [0.83, 10.07, 7.77], "O61": [8.57, 6.69, 4.64], "O62": [2.51, 3.87, 0.84], "O63": [0.13, 5.12, 1.5], "O64": [9.0, 2.91, 7.6], "O65": [8.76, 10.03, 0.68], "O66": [7.3, 4.57, 8.74], "O67": [1.02, 1.2, 10.51], "O68": [7.99, 1.82, 0.42], "O69": [9.35, 3.62, 10.21], "O70": [10.23, 0.31, 3.19], "O71": [5.78, 4.56, 6.37], "O72": [2.15, 6.3, 10.61], "O73": [7.14, 7.6, 2.54], "O74": [0.38, 8.28, 10.57], "O75": [5.58, 1.7, 6.75], "O76": [7.02, 2.29, 3.01], "O77": [7.91, 10.47, 7.52], "O78": [7.94, 1.5, 5.73], "O79": [4.77, 8.89, 3.0], "O80": [2.9, 8.75, 6.54], "O81": [3.98, 2.82, 8.86], "O82": [4.47, 6.33, 1.99], "O83": [0.94, 2.09, 8.15], "O84": [2.09, 6.49, 2.61], "O85": [7.81, 9.14, 5.25], "O86": [3.59, 5.64, 4.64], "O87": [0.47, 9.8, 5.34], "O88": [3.74, 1.65, 11.16], "O89": [6.23, 7.64, 8.49], "O90": [0.09, 1.95, 5.62], "O91": [8.02, 4.15, 5.43], "O92": [2.73, 9.84, 9.73], "O93": [4.16, 5.06, 9.86], "O94": [9.83, 8.37, 2.75], "O95": [8.5, 8.55, 9.11], "O96": [3.12, 0.86, 7.83], "O97": [5.28, 9.72, 6.41], "O98": [4.96, 0.77, 4.01], "O99": [6.61, 2.11, 9.07], "O100": [3.21, 0.46, 2.07], "O101": [6.57, 5.88, 0.04], "O102": [3.09, 3.32, 6.12], "O103": [1.64, 2.03, 3.42], "O104": [3.3, 8.44, 0.77], "O105": [1.22, 4.37, 4.44], "O106": [2.6, 0.41, 5.05], "O107": [7.59, 10.04, 3.11], "O108": [8.67, 7.14, 0.4], "O109": [3.78, 7.56, 9.22], "O110": [6.33, 5.11, 3.8], "O111": [9.38, 3.67, 3.52], "Fe112": [2.71, 5.88, 8.88]}}, "gap_in_hse06_ev": 5.73, "gap_in_r2scan_ev": 4.53, "levels": [{"charges": "+1/0", "above_valence_edge_in_hse06_ev": 1.0, "below_conduction_edge_in_hse06_ev": 4.73, "above_valence_edge_in_r2scan_ev": 0.86}, {"charges": "0/−1", "above_valence_edge_in_hse06_ev": 3.64, "below_conduction_edge_in_hse06_ev": 2.09, "above_valence_edge_in_r2scan_ev": 3.07}, {"charges": "−1/−2", "above_valence_edge_in_hse06_ev": 5.93, "below_conduction_edge_in_hse06_ev": -0.2, "above_valence_edge_in_r2scan_ev": 4.67, "notes_on_hse06": ["Here it lies above the conduction edge, so charge −2 is at best metastable."]}], "vertical_levels": [{"from_charge": "+1", "to_charge": "0", "above_valence_edge_in_hse06_ev": 2.56, "below_conduction_edge_in_hse06_ev": 3.17}, {"from_charge": "0", "to_charge": "+1", "above_valence_edge_in_hse06_ev": -0.28, "below_conduction_edge_in_hse06_ev": 6.01, "notes_on_hse06": ["Here it lies within the valence band."]}, {"from_charge": "0", "to_charge": "−1", "above_valence_edge_in_hse06_ev": 4.82, "below_conduction_edge_in_hse06_ev": 0.91}, {"from_charge": "−1", "to_charge": "0", "above_valence_edge_in_hse06_ev": 2.45, "below_conduction_edge_in_hse06_ev": 3.28}, {"from_charge": "−2", "to_charge": "−1", "above_valence_edge_in_hse06_ev": 3.75, "below_conduction_edge_in_hse06_ev": 1.98}], "u_by_charge_in_hse06_ev": {"0": 2.64, "−1": 2.3}, "states_in_hse06": [{"charge": "+1", "unpaired_electrons": 4, "carriers": "on or beside the defect", "lowest_of_the_charges_tried_at_fermi_levels": "below 1.00 eV", "formation_energy_in_r2scan_ev": 3.6, "correction_included_in_hse06_ev": 0.24, "bonds_of_the_added_Fe": "O at 1.76, O at 1.82, O at 1.84, O at 1.90, O at 2.00, O at 2.24 Å", "atoms_with_most_spin": [{"atom": "Fe112", "spin": 3.48}, {"atom": "O93", "spin": 0.18, "from_the_added_atom_angstrom": 2.0, "bonds": "Al at 1.79, Fe at 2.00, Hf at 2.00 Å"}, {"atom": "O50", "spin": 0.11, "from_the_added_atom_angstrom": 1.8, "bonds": "Fe at 1.76, Al at 1.93, Hf at 2.12 Å"}], "other_minima": [{"uncorrected_energy_over_this_in_hse06_ev": 0.23, "unpaired_electrons": 2}], "unpaired_electrons_tried_in_either_method": [0, 2, 4], "starts": {"HSE06": 2, "r²SCAN": 10}, "largest_force_ev_per_angstrom": 0.051, "relaxed_positions_of_atoms_that_moved_over_0.15_angstrom": {"O49": [1.42, 7.62, 8.38]}}, {"charge": "0", "unpaired_electrons": 5, "carriers": "on or beside the defect", "lowest_of_the_charges_tried_at_fermi_levels": "above 1.00 eV and below 3.64 eV", "formation_energy_in_r2scan_ev": 4.46, "bonds_of_the_added_Fe": "O at 1.86, O at 1.91, O at 1.96, O at 2.02, O at 2.11, O at 2.20 Å", "atoms_with_most_spin": [{"atom": "Fe112", "spin": 4.25}, {"atom": "O50", "spin": 0.16, "from_the_added_atom_angstrom": 1.9, "bonds": "Al at 1.85, Fe at 1.86, Hf at 2.02 Å"}, {"atom": "O93", "spin": 0.13, "from_the_added_atom_angstrom": 2.0, "bonds": "Al at 1.79, Hf at 2.00, Fe at 2.02 Å"}, {"atom": "O46", "spin": 0.12, "from_the_added_atom_angstrom": 1.9, "bonds": "Al at 1.71, Fe at 1.91, Hf at 2.02 Å"}], "unpaired_electrons_tried_in_either_method": [1, 3, 5], "starts": {"HSE06": 1, "r²SCAN": 11}, "largest_force_ev_per_angstrom": 0.035}, {"charge": "−1", "unpaired_electrons": 4, "carriers": "on or beside the defect", "lowest_of_the_charges_tried_at_fermi_levels": "above 3.64 eV", "formation_energy_in_r2scan_ev": 7.53, "correction_included_in_hse06_ev": 0.03, "bonds_of_the_added_Fe": "O at 1.93, O at 1.95, O at 1.98, O at 2.17, O at 2.22, O at 2.36 Å", "atoms_with_most_spin": [{"atom": "Fe112", "spin": 3.64}], "unpaired_electrons_tried_in_either_method": [0, 2, 4], "starts": {"HSE06": 1, "r²SCAN": 11}, "largest_force_ev_per_angstrom": 0.02, "relaxed_positions_of_atoms_that_moved_over_0.15_angstrom": {"O50": [1.71, 4.14, 8.52], "O72": [2.3, 6.34, 10.71], "O83": [0.86, 1.95, 8.01], "O92": [2.64, 9.91, 9.83], "O93": [4.32, 4.96, 9.94], "O109": [3.88, 7.79, 9.25]}}, {"charge": "−2", "unpaired_electrons": 3, "carriers": "on or beside the defect", "formation_energy_in_r2scan_ev": 12.2, "correction_included_in_hse06_ev": 0.29, "bonds_of_the_added_Fe": "O at 1.91, O at 1.95, O at 2.00, O at 2.07, O at 2.37 Å", "atoms_with_most_spin": [{"atom": "Fe112", "spin": 3.24}, {"atom": "Hf33", "spin": -0.19, "from_the_added_atom_angstrom": 2.7, "bonds": "O at 1.97, O at 2.07, O at 2.09, O at 2.13, O at 2.13, O at 2.57 Å"}, {"atom": "Hf29", "spin": -0.12, "from_the_added_atom_angstrom": 2.7, "bonds": "O at 2.00, O at 2.11, O at 2.16, O at 2.20, O at 2.21, O at 2.31, O at 2.33, O at 2.52 Å"}], "other_minima": [{"uncorrected_energy_over_this_in_hse06_ev": -0.46, "unpaired_electrons": 5, "carriers": "some trapped elsewhere in the film"}], "unpaired_electrons_tried_in_either_method": [1, 3, 5], "starts": {"HSE06": 2, "r²SCAN": 14}, "largest_force_ev_per_angstrom": 0.021, "relaxed_positions_of_atoms_that_moved_over_0.15_angstrom": {"Al4": [2.11, 8.27, 10.17], "Hf28": [7.27, 8.51, 7.16], "Hf29": [4.63, 6.8, 10.62], "Hf33": [4.33, 7.58, 7.46], "O42": [5.83, 7.2, 6.06], "O46": [3.37, 5.91, 7.05], "O49": [1.51, 7.7, 8.48], "O50": [1.71, 4.17, 8.5], "O63": [0.23, 5.06, 1.37], "O67": [0.97, 1.7, 10.32], "O69": [9.24, 3.71, 10.24], "O72": [2.35, 6.4, 10.67], "O83": [0.91, 1.96, 7.87], "O89": [6.08, 7.44, 8.66], "O92": [2.37, 10.13, 10.18], "O93": [4.36, 4.92, 9.98], "O109": [3.91, 8.42, 9.38], "Fe112": [2.83, 5.78, 8.88]}}]}